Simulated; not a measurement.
{"defect": "a vacancy of O", "place": "6.9 Å from the electrode's outer plane at interface 1, in the monoclinic HfO₂", "stack": "monoclinic HfO₂(001) between Ti₃AlC(001) electrodes", "series": ["A vacancy of O (4-fold in the interior), in a stack of monoclinic HfO₂(001) between Ti₃AlC(001) electrodes, by its depth"], "model": "The clean cell has 276 atoms and an area of 132 Å², with sides of 11.5 and 11.6 Å. It repeats the electrode and the oxide with no vacuum, so it's a shorted capacitor with two interfaces, whose outer planes of metal are 18.8 Å apart. The electrode is 5 atomic planes of cubic antiperovskite Ti₃AlC(001), ending in its planes of Ti and Al, as a stand-in for TiAlC. It's strained by −1.7% and −3.0% in the plane, to fit the oxide, which has r²SCAN's lattice. The oxide has its exact formula, with no further oxygen for the electrode. From interface 1 to 2, its planes of 10 cations have 10, 20, 20, 20, 20, 20 and 10 O atoms before, between and after them. The learned potential PET-MAD annealed its faces from 2200 K, with springs that kept the electrode whole and the layers from mixing. r²SCAN took the lowest of 2 such stacks, tried 14 local disturbances on it (none of the last round lowered it by over 0.06 eV), and relaxed its atoms and period. It is one model, and a real interface has many structures.", "method": "Plane-wave PAW DFT, with waves that fade out about a cutoff of 510 eV and end at 561, a shifted 2×2×1 k-mesh and 0.2 eV of Gaussian smearing, extrapolated to none. The meta-GGA r²SCAN and the screened hybrid HSE06 each relaxed all the atoms, and the meta-GGA LAK is a single point on r²SCAN's structures. Each functional's last run had a search for lower electronic states, and a free spin unless a note says otherwise. A hybrid gives the oxide the widest gap of these, and is the least suited to the metal. The learned potential PET-MAD relaxed 11 starts at this site. r²SCAN relaxed 2 of the resulting forms and the unrelaxed site, and then the lowest with its ions moved as for a higher and a lower charge. HSE06 began from r²SCAN's lowest, from any near rival of another charge, from the unrelaxed site, and with those moves if a level lay near the Fermi level. Before r²SCAN's lowest form was chosen, another learned potential relaxed 64 distortions of the best so far, which gave no new form to try. The lattice is the clean stack's. Every formation energy includes r²SCAN's step to a 4×4×1 mesh, which is −0.00 eV. The oxide's band edges are its bulk's in the same functional, lined up by the potential at its inner atoms. The cell is neutral, so any charge on the defect comes from the electrodes, whose Fermi level sets it. Every value is for this cell's 7.5 × 10¹³ defects per cm², with no correction to a lone defect. Inside the oxide that density favours smaller charges, lowers a positive defect's levels and raises a negative one's. No value has vibrations or temperature.", "known_errors": "Against 10 measured barriers for electrons, in stacks with stoichiometric interfaces, HSE06 was 1.34 eV off on average (42% of their size), mostly too low. That failed our check, as it did no better between like cases than predicting no change. Against 8 measured barriers for electrons, in stacks with oxidised interfaces, HSE06 was 0.80 eV off on average (25% of their size), mostly too low. That failed our check, as it did no better between like cases than predicting no change. A defect's shift of the barrier had the measured sign in 9 of 9 cases in HSE06, as a median over sites, though 7 of those medians were under 0.1 eV. No formation energy or size of a shift was checked. Where this model's barriers differ from a real gate's, a defect inside the oxide can take another charge there, and its energy differs by about its charge times that. In r²SCAN, doubling the cell's area (at one k-point) lowered the formation energies of charged defects inside the oxide by 0.07 to 0.21 eV in HfO₂ (four cases, averaging 3.5% of their mean size) and by 0.4 to 0.5 eV in SiO₂ (three, 23%). It moved two in amorphous Al₂O₃ by −0.1 and +0.7 eV, the second of which had rebuilt the small cell's glass, and two at an interface by up to 0.06 eV. A harder search, from other random starts, agreed within 0.02 eV in 22 of 23 sampled cases, and lowered one O vacancy in a glass by 1.4 eV (23%). Both used only PET-MAD. Further starts from another learned potential lowered 5 of 50 cases by over 0.1 eV, by a median of 0.4 eV (19%) and up to 4.8, and the method says whether this case had those. No search annealed, so a lower form can still be missed, above all in a glass.", "notes": ["With a free spin HSE06 makes a false magnet of this electrode (0.12 μB on its average atom), which its values here include.", "2 of HSE06's relaxations gave no result."], "conventions": "A formation energy exchanges atoms with O₂ molecules. Edges and peaks count from the Fermi level, and the near atoms' places from the defect, with z rising through the oxide from interface 1 to 2. The barrier runs from the Fermi level to the oxide's conduction edge, and HSE06's is for its own relaxed stack. The bands' shift fades towards a far electrode because the two are shorted. A peak is one in the density of Kohn–Sham states on the oxide's atoms near the defect, between −5 and +2.8 eV, and isn't a charge transition level. An orbital of both spins that lay wholly on those atoms would count as two states. The defect's charge state counts from the clean site, and is inferred from the count of electrons, the spin and the electrode's gain of Bader electrons, where those agree. Other charge states are given if they were found within 0.7 eV in r²SCAN, or 0.35 in HSE06. The electrode's gain is a tenth to four fifths of the charge, since the oxide's polarisation offsets part of it, and its outer layer can take part. The energy of moving this site's O atom elsewhere is the vacancy's formation energy plus that of the O in its new place, in a separate cell with r²SCAN's structure, so the two don't interact. A negative scavenging energy means that the electrode's interior would take it. An O that is added at the interface often takes another's site and pushes that one along it or into the oxide, so its energy depends on this model's structure.", "the_site_in_the_clean_stack_in_r²SCAN": [{"atom": "O158", "bonds_angstrom": ["Hf 2.12", "Hf 2.14", "Hf 2.23", "Hf 2.34"], "bader_charge": -1.39}], "formation_energy_eV": {"HSE06": 6.44, "LAK": 6.68, "r²SCAN": 6.73}, "inferred_charge_state": {"HSE06": "0", "LAK": "0", "r²SCAN": "0"}, "scavenging_energies_eV": {"between the electrode's inner atoms": {"HSE06": 2.45, "LAK": 2.84, "r²SCAN": 2.57}, "in a vacancy of C that the electrode already has": {"HSE06": 1.18, "LAK": 1.52, "r²SCAN": 1.11}}, "moving_its_O_to_the_nearer_interface_eV": {"HSE06": 1.08, "LAK": 1.13, "r²SCAN": 1.15}, "electron_barrier_of_the_clean_interface_eV": {"HSE06": 0.88, "LAK": 0.69, "r²SCAN": 0.57}, "agreement_of_the_functionals": {"formation_energy": "the same sign in all, with a spread of 0.29 eV, or 4% of its mean size"}, "relaxed_structure": {"HSE06": {"bonds_angstrom": {"Hf173": {"O163": 2.04, "O178": 2.06, "O182": 2.14, "O193": 2.16, "O187": 2.23, "O152": 2.24}, "Hf167": {"O181": 2.04, "O162": 2.08, "O147": 2.14, "O183": 2.16, "O187": 2.2, "O153": 2.24}, "Hf143": {"O149": 2.04, "O134": 2.07, "O128": 2.12, "O164": 2.13, "O153": 2.14, "O123": 2.18}, "Hf137": {"O147": 2.01, "O136": 2.04, "O128": 2.08, "O152": 2.11, "O117": 2.21, "O122": 2.34}}, "distances_across_the_vacancy_angstrom": {"Hf173–Hf167": {"now": 3.39, "clean": 3.43}, "Hf167–Hf143": {"now": 3.45, "clean": 3.45}, "Hf143–Hf137": {"now": 3.48, "clean": 3.47}, "Hf167–Hf137": {"now": 3.45, "clean": 3.48}, "Hf173–Hf137": {"now": 3.59, "clean": 3.62}, "Hf173–Hf143": {"now": 4.0, "clean": 4.0}}, "largest_move_of_a_host_atom_angstrom": {"within 5 Å": 0.07, "beyond": 0.07}, "near_atoms_angstrom": {"Hf173": [0.1, 1.61, 1.36], "Hf167": [0.89, -1.66, 0.97], "Hf143": [-1.66, -0.88, -1.21], "Hf137": [1.53, 0.42, -1.71], "O147": [1.91, -1.37, -0.89], "O152": [1.51, 2.02, -0.33], "O128": [-0.35, 0.09, -2.56], "O187": [0.36, -0.25, 2.57], "O153": [-0.78, -2.56, -0.21], "O149": [-2.55, 0.91, -0.81], "O178": [-1.91, 1.35, 1.74], "O164": [-2.76, -1.21, 0.58], "O181": [2.64, -0.94, 1.73], "O163": [-0.33, 3.47, 0.63], "O182": [1.99, 1.93, 2.33], "O183": [-0.36, -2.71, 2.38], "O133": [-1.02, 2.98, -2.06], "O123": [-1.16, -2.33, -2.76], "O162": [1.89, -3.46, 0.62], "O122": [1.2, 2.28, -3.09], "O117": [1.92, -0.64, -3.61], "O136": [3.5, 0.75, -2.12], "O193": [-0.26, 2.58, 3.26], "O134": [-3.42, -1.43, -2.16]}}, "r²SCAN": {"bonds_angstrom": {"Hf173": {"O163": 2.04, "O178": 2.06, "O182": 2.15, "O193": 2.17, "O187": 2.23, "O152": 2.24}, "Hf167": {"O181": 2.04, "O162": 2.09, "O147": 2.15, "O183": 2.16, "O187": 2.19, "O153": 2.23}, "Hf143": {"O149": 2.04, "O134": 2.06, "O164": 2.12, "O128": 2.13, "O153": 2.15, "O123": 2.17}, "Hf137": {"O147": 2.01, "O136": 2.04, "O128": 2.09, "O152": 2.1, "O117": 2.27, "O122": 2.31}}, "distances_across_the_vacancy_angstrom": {"Hf173–Hf167": {"now": 3.39, "clean": 3.42}, "Hf167–Hf143": {"now": 3.44, "clean": 3.44}, "Hf143–Hf137": {"now": 3.5, "clean": 3.49}, "Hf167–Hf137": {"now": 3.46, "clean": 3.49}, "Hf173–Hf137": {"now": 3.59, "clean": 3.62}, "Hf173–Hf143": {"now": 3.99, "clean": 3.99}}, "largest_move_of_a_host_atom_angstrom": {"within 5 Å": 0.07, "beyond": 0.05}}}, "electrons": {"HSE06": {"oxide_edges_nearest_the_defect_in_the_clean_stack_eV": {"valence": -4.82, "conduction": 0.86}, "those_edges_as_the_layer_of_defects_shifts_them_eV": {"valence": -4.82, "conduction": 0.86}, "peaks_that_it_adds_in_that_gap": [{"eV": -1.74, "state": "filled", "states_on_the_near_atoms": 1.8, "mostly_on": ["Hf167", "Hf173", "Hf143", "Hf137"]}], "bader_electrons_gained_by_the_electrode": 0.02, "bader_charges": {"Hf173": 2.48, "Hf167": 2.07, "Hf143": 2.62, "Hf137": 2.62}, "their_changes_from_the_clean_stack": {"Hf173": -0.29, "Hf167": -0.71, "Hf143": -0.15, "Hf137": -0.15}, "spin_on_the_near_atoms_muB": 0.0, "shift_of_the_oxide's_bands_eV_by_distance_from_that_interface": {"4 Å": 0.0, "7 Å": 0.0, "10 Å": 0.0, "13 Å": 0.0, "15 Å": 0.0}}, "LAK": {"oxide_edges_nearest_the_defect_in_the_clean_stack_eV": {"valence": -4.11, "conduction": 0.7}, "those_edges_as_the_layer_of_defects_shifts_them_eV": {"valence": -4.12, "conduction": 0.69}, "peaks_that_it_adds_in_that_gap": [{"eV": -1.51, "state": "filled", "states_on_the_near_atoms": 1.8, "mostly_on": ["Hf167", "Hf173", "Hf143", "Hf137"]}], "bader_electrons_gained_by_the_electrode": 0.0, "bader_charges": {"Hf173": 2.48, "Hf167": 2.03, "Hf143": 2.64, "Hf137": 2.64}, "their_changes_from_the_clean_stack": {"Hf173": -0.3, "Hf167": -0.75, "Hf143": -0.15, "Hf137": -0.13}, "spin_on_the_near_atoms_muB": 0.01, "shift_of_the_oxide's_bands_eV_by_distance_from_that_interface": {"4 Å": -0.01, "7 Å": -0.01, "10 Å": -0.01, "13 Å": 0.0, "15 Å": 0.0}}, "r²SCAN": {"oxide_edges_nearest_the_defect_in_the_clean_stack_eV": {"valence": -4.01, "conduction": 0.57}, "those_edges_as_the_layer_of_defects_shifts_them_eV": {"valence": -4.02, "conduction": 0.56}, "peaks_that_it_adds_in_that_gap": [{"eV": -1.37, "state": "filled", "states_on_the_near_atoms": 1.8, "mostly_on": ["Hf167", "Hf173", "Hf143", "Hf137"]}], "bader_electrons_gained_by_the_electrode": 0.01, "bader_charges": {"Hf173": 2.42, "Hf167": 2.06, "Hf143": 2.57, "Hf137": 2.57}, "their_changes_from_the_clean_stack": {"Hf173": -0.31, "Hf167": -0.67, "Hf143": -0.16, "Hf137": -0.15}, "spin_on_the_near_atoms_muB": 0.01, "shift_of_the_oxide's_bands_eV_by_distance_from_that_interface": {"4 Å": -0.01, "7 Å": -0.01, "10 Å": -0.01, "13 Å": 0.0, "15 Å": 0.0}}}, "run_times": ["search of the defect's forms with the learned potential PET-MAD, 5 runs (275 to 277 atoms): 159 to 478 s each on 16 vCPUs (AMD EPYC).", "relaxation with r²SCAN (276 atoms): 187 s on 16 vCPUs (AMD EPYC).", "single point with r²SCAN, 7 runs (275 to 277 atoms): 1,720 to 5,334 s each on 32 vCPUs (AMD EPYC, AMD EPYC 9755).", "relaxation with r²SCAN, 25 runs (275 to 277 atoms): 949 to 5,454 s each on 32 vCPUs (AMD EPYC, AMD EPYC 9755, Intel Xeon).", "relaxations with a learned potential, and not DFT, 5 runs (275 to 277 atoms): 9 to 12 s each on one shared H100.", "single point with r²SCAN, 4 runs (275 to 277 atoms): 71 to 109 s each on one H200.", "single point with r²SCAN (275 atoms): 3,285 s on 60 vCPUs (AMD EPYC).", "single point with HSE06, 5 runs (276 to 277 atoms): 100 to 821 s each on one H200.", "relaxation with HSE06 (276 atoms): 247 s on one H200.", "relaxation with HSE06, 3 runs (275 atoms): 4,426 to 5,721 s each on 60 vCPUs (AMD EPYC, Intel Xeon).", "single point with HSE06, 3 runs (275 to 277 atoms): 108 to 514 s each on one H100.", "single point with LAK, 6 runs (275 to 277 atoms): 1,757 to 3,596 s each on 32 vCPUs (AMD EPYC, AMD EPYC 9755).", "survey of an interstitial's places with the learned potential PET-MAD, 2 runs (277 atoms): 99 to 151 s each on 16 vCPUs (AMD EPYC).", "single point with PBEsol, 5 runs (275 to 277 atoms): 1,761 to 3,371 s each on 32 vCPUs (AMD EPYC, Intel Xeon).", "single point with r²SCAN (276 atoms): 71 s on one H100."]}